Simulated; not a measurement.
{"formula": "ZrNbRu2Si2", "space_group": "Pm", "property": "plasma frequency and Fermi velocity", "method": {"name": "r²SCAN", "program": "The DFT code and BoltzTraP2 26.3.1", "known_error": "In our tests on 28 metals, its plasma frequencies missed the measured ones by 13% in the median and were mostly too high, most of all in the magnets Fe and FeSn, at 1.7 and 2.6 times the measured."}, "notes": ["BoltzTraP2 interpolated the bands from 1526 irreducible k-points. The sums over the Fermi surface are at 300 K, without spin–orbit coupling. The plasma frequency is Drude's, unscreened. All electrons are taken to have one mean free path λ, which isn't calculated. Correlations that make electrons heavier are left out."], "values": {"plasma_frequency_eV": 3.16, "rms_fermi_velocity_1e5_m_per_s": 3.27, "resistivity_times_mean_free_path_1e-16_ohm_m2": 18.0, "lowest_plasma_frequency_eV": 1.55, "highest_plasma_frequency_eV": 4.95, "resistivity_times_mean_free_path_along_best_axis_1e-16_ohm_m2": 8.1, "resistivity_times_mean_free_path_along_worst_axis_1e-16_ohm_m2": 51.9}, "structure": {"cell": {"a": 6.554, "b": 3.748, "c": 11.191, "beta": 90.42}, "sites": [["Zr", "1a", 0, 0, 0], ["Zr", "1a", 0.0007, 0, 0.5814], ["Zr", "1a", 0.5022, 0, 0.0829], ["Nb", "1a", 0.1398, 0, 0.2925], ["Nb", "1a", 0.5003, 0, 0.4978], ["Nb", "1a", 0.6328, 0, 0.7874], ["Ru", "1b", 0.3356, 0.5, 0.6672], ["Ru", "1b", 0.3339, 0.5, 0.913], ["Ru", "1b", 0.4706, 0.5, 0.2939], ["Ru", "1b", 0.8368, 0.5, 0.4144], ["Ru", "1b", 0.8359, 0.5, 0.1689], ["Ru", "1b", 0.9651, 0.5, 0.7882], ["Si", "1a", 0.2222, 0, 0.791], ["Si", "1a", 0.7254, 0, 0.2954], ["Si", "1b", 0.2107, 0.5, 0.129], ["Si", "1b", 0.2155, 0.5, 0.456], ["Si", "1b", 0.7028, 0.5, 0.6225], ["Si", "1b", 0.7074, 0.5, 0.952]], "relaxed_in": "r²SCAN", "starting_structure": "a calculated one from the Materials Project"}, "ground_state": {"method": "r²SCAN", "program": "dft", "energy_above_hull_meV_per_atom": 26, "magnetic_order": "none"}, "notes_on_the_results": {"notes": ["The plasma frequency is 4.95 eV along b, 1.73 at 16° from the normal to the ab plane and 1.55 at 16° from a, with a root mean square of 3.16. On their own k-mesh, these sums have 0.54 states per eV and atom at the Fermi level.", "The resistivity times λ is 8.10 × 10⁻¹⁶ Ω m² along b, 41.0 at 16° from the normal to the ab plane and 51.9 at 16° from a, with a harmonic mean of 18.0."]}, "run_times": {"this_property": ["r²SCAN single point with band energies, 8 runs (18 atoms, 162 k-points): from 24 s (bands at 80 k-points) to 97 s (bands at 558 k-points) on 16 vCPUs (AMD EPYC), summing to 8.9 min.", "BoltzTraP2, band interpolation and Boltzmann transport, 4 runs (18 atoms, 9 bands): from 3 s (80 irreducible k-points) to 10 s (1,526 irreducible k-points) on 4 vCPUs (Intel Xeon), summing to 20 s.", "Together these used 2.4 vCPU-hours."]}}